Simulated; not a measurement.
{"subject": "MgZnO₂ with Zr on 12.5% of the Mg sites (2.6×10²¹ cm⁻³)", "series": ["Dopants on 12.5% of the Mg sites of MgZnO₂ (2.6×10²¹ cm⁻³)", "Zr on Mg in MgZnO₂"], "host": {"name": "MgZnO₂", "space_group": "Pmc2_1", "conventional_vectors_ang": {"a": [-3.265, 0.0, 0.0], "b": [0.0, 5.614, 0.0], "c": [0.0, 0.0, -5.153]}, "about": "Its lattice was relaxed beforehand in our DFT code, with r²SCAN. It's an ordered model of an alloy whose real crystals are usually disordered.", "conduction_edge_at": "Γ", "valence_edge_at": "Γ"}, "cell": {"about": "One neutral dopant in a periodic cell with the undoped lattice, so the dopants form an ordered array, all of them substitutional, with no pairs, clusters or compensating defects. It doesn't show whether so much can be dissolved, or how much of it would be active in a real sample. In particular, one neutral dopant can't form a negative DX centre by taking another's electron.", "formula": "Mg7Zn8O16Zr", "nearest_dopants_apart_ang": 7.6, "vectors_ang": [[0.0, -5.614, 5.153], [0.0, 5.614, 5.153], [-6.529, 0.0, -5.153]]}, "structure": {"method": "r²SCAN in VASP 6.6.1 (our patched build), on a k-mesh of 4×4×4, shifted off Γ, with our own optimiser. PBEsol first relaxed 6 starts with no symmetry in a cell of 64 atoms: the dopant on its site, with its neighbours moved out or in, with a bond broken in either of two ways, and shaken. r²SCAN then relaxed the lowest few there, each with the symmetry that it nearly had, and the best once more with no symmetry and a bond stretched. That search was repeated in a cell of 32 atoms, where free electrons cost more, and its best form, if new, was tried too. The lowest, and up to five others that might be lower at this concentration, were then relaxed in this cell. A form with less symmetry is taken only if it's lower by about 0.03 eV. In r²SCAN, a dopant whose valence differs from the replaced atom's began with a moment, and unless one is given lost it, or was lower without it. A hybrid's own relaxation, which wasn't run, might trap a carrier that this leaves free.", "known_error": "The search can miss a lower form for a dopant with two or more spare electrons. ", "site": "Mg site, beside 4 O", "point_group": "m", "keeps_the_site's_symmetry": true, "dopant's_move_ang": 0.13, "bonds_ang": ["O 1.983", "O 1.983", "O 1.991", "O 2.089"], "the_replaced_atom's_bonds_ang": ["O 1.957", "O 1.957", "O 1.967", "O 1.973"], "atoms_near_the_dopant_ang": ["Zr 0.000 0.000 0.000", "O 1.804 0.438 0.697", "O -1.804 0.438 0.697", "O 0.000 -0.178 -1.983", "O 0.000 -2.018 0.543", "Zn 1.343 2.601 -0.109", "Zn -1.343 2.601 -0.109", "O 0.000 -0.143 3.081", "Zn 1.704 0.791 2.632", "Zn -1.704 0.791 2.632", "Zn 1.671 0.844 -2.646", "Zn -1.671 0.844 -2.646", "Mg 0.000 -2.040 2.542", "Mg 0.000 -2.078 -2.630", "Zn 1.757 -2.921 -0.009", "Zn -1.757 -2.921 -0.009", "Mg -3.424 -0.277 -0.050", "Mg 3.424 -0.277 -0.050", "O 3.202 -0.200 -1.987", "O -3.202 -0.200 -1.987"], "other_forms": [{"energy_over_it_eV": 0.27, "site": "Mg site, beside 4 O", "point_group": "m", "keeps_the_site's_symmetry": true, "dopant's_move_ang": 0.14, "bonds_ang": ["O 1.982", "O 1.984", "O 1.984", "O 1.987"]}], "notes": ["Here the host is distorted throughout the cell, which changes its bands too.", "Another site or form lies close, and the other methods might prefer it."]}, "lattice_strain": {"method": "r²SCAN in VASP 6.6.1 (our patched build): the doped cell's stress, less the undoped cell's and corrected for the plane waves' cutoff and the forces left on its atoms, over the host's stiffness. This is the strain that would free the cell, to first order, averaged over the dopant's orientations. It includes the free carriers' own effect. The bands below are at the undoped lattice, and the gap's further change is the undoped host's under this strain, in r²SCAN.", "known_error": "Against measured lattices, for 17 dopants in Si, Ge, diamond, GaAs, GaSb and two oxides, the median error in the strain over the dopants' density was 0.25 Å³, or 9%, with every sign right, which passed our check. In those oxides, Nb's in SrTiO₃ was 1% too large, and Sn's in In₂O₃ 37% too small. It has no layered host.", "mean_linear_strain_percent": 1.056, "by_axis_percent": {"along a": 0.013, "along b": 1.892, "along c": 1.263}, "linear_strain_over_the_dopants'_density_ang3": 3.99, "gap's_further_change_eV": -0.128}, "bands": {"method": "Each method is a self-consistent run in VASP 6.6.1 (our patched build) on the structure above, with a Gaussian smearing of 0.08 eV and no spin–orbit coupling. Our own script unfolds its orbitals by projecting them on the host's Bloch states. A doped cell's band edge is where most of the weight of the host's edge state has gone, so the dopant's own states may lie in the gap beyond it. Where the dopant splits degenerate states, an edge or valley is the mean of those that fold onto one k-point of the cell. Changes are from the same cell with no dopant, and an edge's own shift is against the mean potential at the cores of the host's atoms beyond the dopant's neighbours. A share on an atom is that of the weight within all the atoms' spheres. Carriers count as free where over half of their orbital (or 35%, if that gives a whole number of them) lies on the host's few states nearest the edge, or nearly all on its nearest dozen, and the edge itself holds some. Two filled orbitals that share one such state evenly count as one. The plane waves reach 430 eV, with the PAW files Mg_GW, O_GW, Zn_GW and Zr_sv. Levels are from the doped cell's valence edge, and their ranges are over the k-points that were run. The dopant's own are the states with over a quarter of their weight on it, within the energies that were looked at. For these levels, an edge that isn't well defined is taken as the undoped cell's, aligned by the potential at the cores, or, in a cell with no free carriers or partly filled band, as its lowest empty level, if that is higher.", "known_error": "Which of a dopant's carriers are bound, and its own levels, weren't checked against measurements, and one dopant in a cell can't be a mixture of charge states. Mo on 6.25% of In₂O₃'s In sites has no free electrons here in HSE06, though measured Mo-doped films have 2 to 5×10²⁰ cm⁻³. In our tests on F in ZnO and Al in Si, a cutoff of 620 eV with finer grids moved the meta-GGAs' change of gap, Fermi level and mass by at most 1%. For Al in 54 atoms of Si, a finer k-mesh moved HSE06's by 3%, 1% and under 1%. The array's shape matters. For 147 dopants in two shapes of cell, scaled to one concentration, r²SCAN's change of gap differed by a median of 0.012 eV (28% of it), and for one in ten by over 0.04 eV, or more than its own size.", "HSE06, a screened hybrid": {"k_mesh": "3×3×3, through Γ", "spin": "It was run without spin.", "outcome": "It gives no free carriers.", "undoped_gap_eV": 3.845, "conduction_edge": {"note": "It isn't well defined, since the dopant spreads its weight over levels that lie well apart.", "split_between": [{"shift_eV": -1.053, "weight_percent": 69}, {"shift_eV": 1.339, "weight_percent": 25}]}, "valence_edge": {"shift_eV": -0.188, "weight_kept_percent": 74, "on_the_dopant_percent": 0.3, "split_between": [{"shift_eV": -0.449, "weight_percent": 32}, {"shift_eV": 0.018, "weight_percent": 41}]}, "gap_between_the_cell's_filled_and_empty_bands_at_the_k_points_run_eV": 1.536, "impurity_bands_in_the_gap": [{"range_at_its_few_k_points_eV": [2.98, 3.84], "on_the_dopant_percent": 12, "on_its_neighbours_percent": 18, "can_hold_electrons": 2}], "dopant's_own_levels": [{"shell": "d", "lies": "in the conduction band", "mean_eV": 7.11, "range_eV": [6.18, 8.75], "filled_percent": 0, "on_the_dopant_percent": 49}], "energies_looked_at_eV": [-1.2, 8.9], "notes": ["Its k-mesh is too coarse to give a wide band's mean level or filling, and may part one such band into several entries."]}, "r²SCAN, a meta-GGA": {"k_mesh": "6×6×6, shifted off Γ", "spin": "It was run without spin.", "outcome": "It gives no free carriers.", "undoped_gap_eV": 2.657, "conduction_edge": {"note": "It isn't well defined, since the dopant spreads its weight over levels that lie well apart.", "split_between": [{"shift_eV": -0.575, "weight_percent": 76}, {"shift_eV": 1.451, "weight_percent": 17}]}, "valence_edge": {"shift_eV": -0.198, "weight_kept_percent": 75, "on_the_dopant_percent": 0.3, "split_between": [{"shift_eV": -0.439, "weight_percent": 29}, {"shift_eV": -0.047, "weight_percent": 46}]}, "gap_between_the_cell's_filled_and_empty_bands_at_the_k_points_run_eV": 1.016, "impurity_bands_in_the_gap": [{"mean_eV": 3.03, "range_eV": [2.28, 3.27], "filled_percent": 100, "on_the_dopant_percent": 11, "on_its_neighbours_percent": 17, "can_hold_electrons": 2}], "dopant's_own_levels": [{"shell": "d", "lies": "in the conduction band", "mean_eV": 5.79, "range_eV": [4.76, 7.31], "filled_percent": 0, "on_the_dopant_percent": 50}], "energies_looked_at_eV": [-1.2, 7.8]}, "TASK, a meta-GGA made for band gaps": {"k_mesh": "6×6×6, shifted off Γ", "spin": "It was run without spin.", "outcome": "It gives no free carriers.", "undoped_gap_eV": 3.776, "conduction_edge": {"note": "It isn't well defined, since the dopant spreads its weight over levels that lie well apart.", "split_between": [{"shift_eV": -1.032, "weight_percent": 61}, {"shift_eV": 1.069, "weight_percent": 31}]}, "valence_edge": {"shift_eV": -0.21, "weight_kept_percent": 73, "on_the_dopant_percent": 0.2, "split_between": [{"shift_eV": -0.472, "weight_percent": 31}, {"shift_eV": -0.02, "weight_percent": 42}]}, "gap_between_the_cell's_filled_and_empty_bands_at_the_k_points_run_eV": 1.425, "impurity_bands_in_the_gap": [{"mean_eV": 3.46, "range_eV": [2.95, 3.63], "filled_percent": 100, "on_the_dopant_percent": 13, "on_its_neighbours_percent": 17, "can_hold_electrons": 2}], "dopant's_own_levels": [{"shell": "d", "lies": "in the conduction band", "mean_eV": 6.7, "range_eV": [5.46, 9.4], "filled_percent": 0, "on_the_dopant_percent": 51}], "energies_looked_at_eV": [-1.2, 8.6]}, "LAK, a meta-GGA made for gaps and bonding": {"k_mesh": "6×6×6, shifted off Γ", "spin": "It was run without spin.", "outcome": "It gives no free carriers.", "undoped_gap_eV": 2.852, "conduction_edge": {"note": "It isn't well defined, since the dopant spreads its weight over levels that lie well apart.", "split_between": [{"shift_eV": -0.628, "weight_percent": 73}, {"shift_eV": 1.379, "weight_percent": 20}]}, "valence_edge": {"shift_eV": -0.198, "weight_kept_percent": 74, "on_the_dopant_percent": 0.3, "split_between": [{"shift_eV": -0.437, "weight_percent": 31}, {"shift_eV": -0.023, "weight_percent": 43}]}, "gap_between_the_cell's_filled_and_empty_bands_at_the_k_points_run_eV": 1.09, "impurity_bands_in_the_gap": [{"mean_eV": 3.11, "range_eV": [2.42, 3.33], "filled_percent": 100, "on_the_dopant_percent": 11, "on_its_neighbours_percent": 17, "can_hold_electrons": 2}], "dopant's_own_levels": [{"shell": "d", "lies": "in the conduction band", "mean_eV": 5.95, "range_eV": [4.93, 7.47], "filled_percent": 0, "on_the_dopant_percent": 52}], "energies_looked_at_eV": [-1.2, 7.9]}, "agreement": "The methods agree on the number of free carriers."}, "repeat_in_a_second_code": {"method": "This case was drawn to be run in PBEsol in both VASP and Quantum ESPRESSO 7.5 (PseudoDojo's norm-conserving potentials, at 90 Ry), on the same structure and k-points. That tests the programs and potentials, and not the functional or our unfolding, since both take VASP's weights. Nor are these strains predictions, as the atoms aren't at rest in PBEsol.", "linear_strain_over_the_dopants'_density_ang3": {"VASP": 3.57, "Quantum ESPRESSO": 3.48, "difference_percent": -3}}, "run_times": ["PBEsol bands of the doped cell in Quantum ESPRESSO (32 atoms): 238 s on 32 vCPUs (AMD EPYC).", "PBEsol bands of the undoped cell in Quantum ESPRESSO (32 atoms): 404 s on 32 vCPUs (AMD EPYC)."]}